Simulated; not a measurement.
{"fragment": "SiH4", "formula": "SiH4", "covered_by": "Cl*, 6 in the cell, or 5.6 a nm²", "face": "Rh(211)", "about": "Part of a network of reactions for the thermal atomic layer deposition of Rh on itself. The slab was cut from the crystal at rev-vdW-DF2's lattice (a = 3.811 Å), and is 8.4 Å thick, with its lowest 50% of atoms held. It has (111) terraces three atoms wide, between (100) steps. In rev-vdW-DF2's tests of this slab with Cl, CO and an adatom, a finer k-mesh than the energies' moved an energy of adsorption by up to 0.02 eV (1.3%), a wider cell (where the site was the same) by 0.006 eV (0.4%), and more held layers by 0.03 eV (1.7%), where the percentages are of those energies' mean size. The clean slab has no moment in rev-vdW-DF2, but r²SCAN+rVV10 has a magnetic state that is 2 meV an atom lower, which isn't used.", "method": "Plane-wave PAW DFT in our DFT code. rev-vdW-DF2 made the structures and vibrations, from starts that learned potentials proposed, and r²SCAN+rVV10, optB88-vdW and RPBE are single points on those structures. optB88-vdW is close kin to rev-vdW-DF2, so their agreement shows little. RPBE has no dispersion, so it binds large fragments too weakly, to the slab and to each other. A star marks what is adsorbed. Energies are electronic, with no zero-point energy unless they say so. PET-MAD ran with D3 dispersion. The slab is Rh72, with its lowest 36 atoms held, in a cell of 1.07 nm² by 27.5 Å, with a dipole correction. Its k-mesh is 2×2 shifted for structures and 3×3 for energies, which are extrapolated from a Gaussian smearing of 0.2 eV. Each energy had a search for lower electronic states. rev-vdW-DF2's also tested for a magnet, and the other methods have spin only where it found one. In a bond or a structure the slab's atoms are marked (s) and the layer's (l), and z is from the slab's highest atom under the layer alone. Atoms count as bonded within 1.22 times the sum of their covalent radii plus 0.1 Å, and hollows of different stacking aren't told apart. Wavenumbers are with the slab held still, so by the reduced mass the stretch of a bond to one of its atoms is too low, by up to about half where that atom is much the lighter. The layer is held still too, so the stretch of a heavy atom's bond to one of its light atoms can be several times too low. The layer's copies are spectators, and whatever the equation names is added to them. Every structure has that same count, which stay whole on the slab but are arranged anew, and its energy is taken against the layer alone, as its own search arranged it, which needn't be the lowest way. What is added can squeeze the spectators into the rest of a small cell, which can cost more than on a wide face at this coverage. Only a metal atom that is added, bare or in a complex, may bond to spectators, and not if one of its ligands is their like. Any other bond to one counts as another species, and so as another step. Whether such a layer would form, or last at a process's temperature, isn't tested here.", "the_layer_alone_in_rev-vdW-DF2": {"copies_by_their_bonds": {"Cl to 3 Rh": 3, "Cl to 2 Rh": 3}}, "known_errors": ["Against 9 binding energies of H, O and small molecules on Ru, Rh and Ir, derived from measurements, the mean absolute error was 0.33 eV (29% of the mean size) in rev-vdW-DF2, 0.49 (43%) in r²SCAN+rVV10, 0.33 (29%) in optB88-vdW and 0.29 (25%) in RPBE. In rev-vdW-DF2, all of them were too strong. RPBE's error is mostly that of NH₃ and two alkanes, which it binds too weakly or not at all. In rev-vdW-DF2, 7 differences between them of over 0.2 eV (0.61 on average) were 25% off, and 100% had the right sign. So rev-vdW-DF2 missed our pass mark (0.2 eV and 25%, with differences under 50% off and 85% right in sign). Trends between faces are barely tested. No measured case had a halogen, a precursor or a large ligand, or was on Mo or a compound.", "That check is of clean faces. Among spectators only two values were checked, water's binding among O on Ru and CO's barrier to burning among O on Rh (with 0.44 of a layer, against the measured 0.5), and the mean absolute error was 0.18 eV (20% of the mean size) in rev-vdW-DF2, 0.33 (37%) in r²SCAN+rVV10, 0.18 (21%) in optB88-vdW and 0.27 (30%) in RPBE. These are too few for a pass.", "A lower arrangement may exist. A fragment that is no step's reactant has seldom had such a start.", "Of 161 random states and tops on covered faces, a search twice as long from another seed found one lower by over 0.1 eV for 29 (18%), by 1.12 eV at most, and only a higher one for 25. It found one for 1 of the 2 that had none.", "In 14 random cases with no spin in the narrower cells, VASP's r²SCAN+rVV10 gave the saddles' heights over their two ends within 0.008 eV of this program's on average (1.0% of their mean size), and 0.04 eV at worst."], "search": "The learned potential PET-MAD relaxed 56 starts, and then 48 changes to the lowest. The starts brought the free molecule down onto the layer or into a hole in it, so a lower form may lie behind a barrier. Some were set aside, as it broke up (48 starts); it bonded to a spectator (1 start). Another learned potential relaxed the lowest again. DFT relaxed 5 of the proposed structures.", "reaction": "SiH4(g) → SiH4*", "its_energy_eV": {"covered": {"rev-vdW-DF2": -0.18, "r²SCAN+rVV10": -0.21, "optB88-vdW": -0.25, "RPBE": 0.12, "range": "0.37 eV, 195% of their mean size (0.07 eV without RPBE)", "signs": "differ, but only by RPBE's"}}, "in_rev-vdW-DF2": {"bonded": "it lies clear of the slab", "bonds_to_the_slab_Å": "none, and the nearest contact is 3.77 Å", "own_bonds_Å": {"Si1–H2": 1.49, "Si1–H3": 1.49, "Si1–H4": 1.49, "Si1–H5": 1.49}, "bader_charge_e": 0.0, "bader_charges_e": {"Si1": 2.62, "H2": -0.65, "H3": -0.66, "H4": -0.65, "H5": -0.65}, "work_function_eV": {"the_layer_alone": 5.68, "with_it": 5.68}, "wavenumbers_cm-1": "34 52 56 117 132 139 879 882 888 944 949 2166 2174 2177 2178", "to_the_nearest_spectators_Å": ["H5–Cl(l) 3.19", "H3–Cl(l) 3.40", "Si1–Cl(l) 3.66"], "structure_Å": "Si1 0.00 0.00 4.15; H2 -0.87 0.86 5.01; H3 -0.82 -1.08 3.54; H4 1.08 -0.61 4.98; H5 0.61 0.83 3.08; Cl(l) 3.12 1.46 1.21; Cl(l) -3.14 -1.94 1.21; Cl(l) -2.31 1.44 1.71"}, "notes": ["On the clean face it relaxed to SiH* + 3 H*."], "doubts": ["Some of these results are doubtful; see the notes after them."], "notes_on_the_results": {"doubts": ["In rev-vdW-DF2 2 of 5 starts of SiH4* didn't stay as they were. The lowest of those became SiH3* + H*, 0.69 eV below the given state, which may be short-lived.", "On PET-MAD 49 of 56 starts of SiH4* broke up, so it may split where it reaches the slab, as most of those starts put it in a ready hole in the layer. Its state is only the lowest that stayed whole."]}, "run_times": ["a search for a fragment's layers with the learned potential PET-MAD (90 atoms): 3,252 s on 16 vCPUs (AMD EPYC).", "anneals by molecular dynamics, and relaxations with a learned potential, and not DFT (78 atoms): 102 s on one shared H100.", "relaxations with a learned potential, and not DFT, 2 runs (78 to 83 atoms): 1 s each on one shared H100.", "rev-vdW-DF2 relaxation of a slab in our DFT code, 9 runs (78 to 83 atoms): 85 to 388 s each on 16 vCPUs (AMD EPYC, Intel Xeon).", "rev-vdW-DF2 single point on a slab in our DFT code, with a search for lower electronic states, 4 runs (78 to 83 atoms): 28 to 775 s each on 16 vCPUs (AMD EPYC, Intel Xeon).", "a search for a fragment's poses with the learned potential PET-MAD (77 atoms): 154 s on 16 vCPUs (AMD EPYC).", "a search for a fragment's poses among spectators with the learned potential PET-MAD (83 atoms): 590 s on 16 vCPUs (AMD EPYC).", "r²SCAN+rVV10 single point on a slab in our DFT code, with a search for lower electronic states, 2 runs (78 to 83 atoms): 168 to 253 s each on 16 vCPUs (AMD EPYC).", "optB88-vdW single point on a slab in our DFT code, with a search for lower electronic states, 2 runs (78 to 83 atoms): 99 to 123 s each on 16 vCPUs (Intel Xeon).", "RPBE single point on a slab in our DFT code, with a search for lower electronic states, 2 runs (78 to 83 atoms): 39 to 50 s each on 16 vCPUs (AMD EPYC, Intel Xeon).", "rev-vdW-DF2 force constants of an adsorbate by finite differences in our DFT code (83 atoms): 557 s on 16 vCPUs (AMD EPYC)."]}